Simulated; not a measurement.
{"formula": "YBi", "space_group": "Fm-3m", "property": "surface energy and work function", "of": {"face": "(1 0 0)", "termination": "YBi, with YBi at 3.15 Å beneath it as cut"}, "method": {"name": "r²SCAN+rVV10 on a slab", "program": "dft", "known_error": "In our r²SCAN tests, work functions were 0.2 eV too low on average and up to 0.7 (37 faces of 16 crystals), and five elements' mean surface energies within 21% of measurement; compounds' are untested."}, "notes": ["The surface stress is rough: in our test on one face of a metal, it went from 0.8 to 1.9 N/m with the mesh and the thickness.", "The cut breaks 10.1 Y–Bi (3.15 Å) bonds per nm², for the two new faces together.", "The slab is bare and stoichiometric. A learned potential (PET-OMat) chose its cut and starting positions, from which r²SCAN+rVV10 relaxed it. A reconstruction may have been missed, and no other thickness was tried.", "The values leave out spin–orbit coupling."], "values": {"surface_energy_J_per_m2": 0.69, "work_function_eV": 4.0, "tensile_surface_stress_averaged_over_directions_N_per_m": 1.1, "outer_atoms_move_out_from_slab_middle_A": {"Y": -0.13, "Bi": 0.14}}, "structure": {"cell": {"a": 6.293}, "sites": [["Y", "4a", 0, 0, 0], ["Bi", "4b", 0.5, 0.5, 0.5]], "relaxed_in": "r²SCAN+rVV10", "starting_structure": "a calculated one from the Materials Project", "slab": {"atoms": 10, "thickness_A": 15.7, "surface_cell": {"a": 4.45, "b": 4.45, "gamma": 90.0}}}, "ground_state": {"method": "r²SCAN+rVV10", "program": "dft", "energy_above_hull_meV_per_atom": 0, "magnetic_order": "none"}, "notes_on_the_results": {"notes": ["The remaining notes are on the crystal's structure and ground state.", "Spin–orbit coupling takes the ground state's density of states at the Fermi level from 0.11 to 0.15 per eV per atom."]}, "run_times": {"this_property": ["The learned potential PET-OMat, first guess at the structure, which DFT may not use (2 atoms): 6 s on 4 vCPUs (Intel Xeon).", "The learned potential PET-OMat, screening and relaxations of candidate slabs, 3 runs (at most 112 atoms): from 20 s (1 face) to 31 s (8 faces) on 16 vCPUs, summing to 76 s.", "r²SCAN+rVV10 relaxation in a fixed cell, 5 runs (cell with vacuum): from 8 s (10 atoms, 81 k-points, 4 steps) to 29 s (28 atoms, 30 k-points, 4 steps) on 16 vCPUs (AMD EPYC), summing to 99 s.", "r²SCAN+rVV10 single point, 5 runs: from 15 s (2 atoms, 3,549 k-points) to 46 s (4 atoms, 1,872 k-points) on 4 vCPUs (AMD EPYC), summing to 2.5 min.", "r²SCAN+rVV10 single point, 4 runs (cell with vacuum): from 20 s (16 atoms, 104 k-points) to 40 s (28 atoms, 63 k-points) on 16 vCPUs (AMD EPYC), summing to 1.9 min.", "Together these used 87 vCPU-minutes.", "These runs were for 5 cuts of its faces together."]}}